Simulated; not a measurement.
{"formula": "KSrCrF6", "space_group": "P-31c", "property": "magnetic ground state among collinear orders", "method": {"name": "r²SCAN+U (U = 1 eV on Cr)", "program": "dft", "known_error": "On oxides and halides with a U in our tests, it told rightly whether a magnet has a net moment or is an antiferromagnet in 158 of 184, missed measured ordered moments by 0.3 μB on average, and gave an order to 10 of 11 that really have none. Its competing phases and elements may have used any of our builds. Put on one zero, their energies agreed within 0.13 meV per atom in nine of ten, but about one magnetic run in fifty ended in another state."}, "notes": ["The moments are spins alone, and a site's is that within a sphere whose radius is about 0.4 of its atom's shortest bond.", "In our tests on five chlorides and bromides, the gap in r²SCAN with a U was up to 1.5 eV too narrow. We have tested no fluoride, whose gap may be several eV too narrow."], "caution": "Some of these results are doubtful; see the notes after them.", "values": {"magnetic_order": "ferromagnetic", "kind_of_order_is_decided_in_this_method": false, "net_moment_μB_per_formula_unit": 3.0, "magnetisation_T": 0.23, "site_moments_μB": {"Cr": 2.42}}, "structure": {"cell": {"a": 5.965, "c": 9.884}, "sites": [["K", "2b", 0, 0, 0], ["Sr", "2c", "1/3", "2/3", 0.25], ["Cr", "2d", "2/3", "1/3", 0.25], ["F", "12i", 0.0621, 0.402, 0.6423]], "relaxed_in": "r²SCAN+U (U = 1 eV on Cr)", "starting_structure": "a calculated one from the Alexandria database"}, "ground_state": {"method": "r²SCAN+U", "program": "dft", "energy_above_hull_meV_per_atom": 58}, "notes_on_the_results": {"notes": ["The lowest orders that were compared lie within 1 meV per magnetic atom of each other, so in this method the crystal would order only below about 10 K, if at all, unless other pairs of spins couple more strongly.", "The magnetic order is undecided, since the lowest states are too close to rank with confidence. One of them has opposed spins and no net moment, and the values are for another.", "This is the lowest state found from seven collinear starts. The gap depends on the order: in r²SCAN+U and on the same k-points, another state, with opposed spins and no net moment, has a gap that is 0.07 eV wider."]}}